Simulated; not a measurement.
{"material": "amorphous SiO₂/largely crystalline HfO₂ with an oxide layer of 50% Ba and 50% W", "family": "dipole layers between amorphous silica and largely crystalline hafnia", "design": {"dopant": "Ba", "codopant": "W", "share": 50}, "added_cations_1e14_per_cm2": {"Ba": 3.63, "W": 3.63}, "method": "Learned potentials made this structure. NEP89 quenched the two films, and PET-MAD relaxed them, and then, with every mass set to 25 u, melted the middle of the stack at 5000 K, held it at 3200 K for 4.5 ps, cooled it to 1400 K in 9 ps and then to 100 K, and relaxed it. r²SCAN at 500 eV (PAW, Γ point, dipole correction) then relaxed it for up to 12 steps, towards 0.12 eV/Å. Atoms tagged 0 stayed where the potentials put them, and those tagged 2 moved as one body. The undoped stacks' and crystalline oxides' values were calculated beforehand in the DFT code, with the same PAW files. A threshold shift is the vacuum step of a blank, which is the same stack with a layer of HfO₂, less this stack's.", "check_against_measurements": "This method missed its check: for six elements, differences between mean shifts were 0.32 V off, where 0.25 was allowed and predicting no change gives 0.44. That supports a large change's direction, and not its size. The other quantities are unchecked. No measured shift was compared for Ba. No measured shift was compared for W.", "limits": "There is no silicon channel, gate metal or fixed charge, and the layer was put at the interface by hand. The potentials have no explicit long-range electrostatics. PET-MAD's energies favour large dipoles more than r²SCAN's do, so it probably exaggerates differences between layers. The slab's free faces can set its gap. The melt's height is fixed by an assumed volume for each oxide, which the added thickness mostly repeats.", "note": "This is one small glass. Its step scatters from glass to glass by 0.6 to 1.2 V, depending on the layer, so only the mean of many is a prediction. A state's shares are as the DFT code divides it among the atoms, and another division would give other shares.", "zero_of_the_shifts": "The blank only adds HfO₂ to HfO₂, which should shift nothing, yet its vacuum step lies 0.26 ± 0.05 V from that of the stack with no layer, for an unknown cause. So the zero of these shifts is unsure by about that much, and those from the blank were mostly more negative than the measured ones.", "threshold_shift_of_all_cells_V": {"mean": -0.804, "standard_error": 0.086, "cells": 128, "mean_from_the_stack_with_no_layer": -0.54}, "r2SCAN": {"vacuum_step_hafnia_less_silica_eV": -0.461, "slab_gap_eV": 3.629, "highest_filled_state_shares": {"O": 0.95, "Si": 0.0, "Hf": 0.05, "Ba": 0.0, "W": 0.0}, "lowest_empty_state_shares": {"O": 0.43, "Si": 0.0, "Hf": 0.03, "Ba": 0.02, "W": 0.52}, "threshold_shift_V": -1.538, "largest_force_left_eV_per_angstrom": 0.112, "dopants": {"Ba": {"effective_coordination_number": 6.33, "oxygen_bond_angstrom": 2.761, "share_of_its_oxygens_on_Si": 0.18, "share_of_its_oxygens_on_Hf": 0.45}, "W": {"effective_coordination_number": 4.0, "oxygen_bond_angstrom": 1.796, "share_of_its_oxygens_on_Si": 0.0, "share_of_its_oxygens_on_Hf": 0.47}}, "Si_O_Si_bridges": 47, "oxygens_on_one_Si": 2, "O_O_bonds": 0}, "HSE06_on_that_structure": {"vacuum_step_hafnia_less_silica_eV": -0.532, "slab_gap_eV": 4.748}, "structure_from_the_learned_potentials": {"cell_angstrom": [10.5, 10.5, 30.0], "elements": "O O O O Si O O Si O O O Si O O Si O O Si O O O O O O O O O O Si O Si O Si O O Si O Si O O O O Si O Si O O Si O O Si Si Si O O Si O O O O O Si Si O Si Si O Si Si Si O O O O O O O O O O O Hf Hf O Hf Hf O O O O O O O O O O O O O Hf O Hf O Hf O O O Hf O O O O Hf O O O O O Hf O Hf O Hf Hf Hf Hf Hf Hf Hf Hf O O O Hf Hf O O Hf O O O Hf O Hf Ba W O O O Ba O O O O O W O O O O W O O W O O Ba Ba", "tags": "101111010100111100110011010010011000100010010101010101110000000101001001112111112221212111222121222222121211122211112212112111112122122222221112111111111111111111111111", "positions_angstrom": [[1.169, 1.744, 9.969], [8.316, 8.392, 5.349], [4.918, 3.789, 11.598], [1.277, 0.295, 12.251], [1.332, 1.76, 11.597], [8.665, 4.631, 12.077], [6.318, 6.711, 5.17], [4.341, 2.306, 11.48], [1.421, 1.264, 5.424], [6.436, 0.45, 10.071], [6.534, 1.057, 5.849], [5.37, 5.598, 5.862], [4.031, 9.623, 10.099], [4.279, 5.279, 9.61], [8.425, 8.846, 11.423], [0.088, 2.745, 12.034], [9.181, 1.003, 5.49], [1.27, 0.757, 8.721], [7.526, 9.994, 12.178], [8.04, 2.046, 11.553], [0.269, 9.429, 5.625], [5.67, 9.144, 5.657], [8.048, 7.367, 12.086], [3.098, 7.477, 8.928], [2.613, 5.385, 7.465], [6.583, 5.634, 10.812], [7.86, 4.992, 8.026], [8.038, 2.604, 7.207], [4.998, 5.327, 11.08], [3.978, 0.631, 5.625], [2.709, 4.539, 6.081], [9.096, 6.152, 10.001], [2.666, 8.748, 9.86], [3.137, 3.019, 6.378], [5.168, 0.045, 7.922], [8.206, 8.943, 8.249], [1.483, 9.715, 9.27], [0.126, 0.5, 6.008], [1.202, 4.577, 5.489], [2.591, 0.856, 7.794], [2.791, 2.364, 12.028], [9.595, 8.329, 7.67], [6.825, 8.054, 5.932], [4.393, 6.293, 12.187], [2.78, 1.459, 6.293], [4.236, 1.729, 9.953], [8.992, 4.563, 5.687], [8.085, 5.94, 11.267], [10.44, 6.802, 5.696], [5.491, 1.395, 12.259], [10.389, 5.257, 6.169], [0.938, 9.197, 12.314], [3.793, 6.082, 8.306], [9.98, 9.101, 11.594], [9.377, 3.599, 9.794], [6.89, 0.883, 11.564], [3.939, 5.173, 5.193], [8.042, 10.459, 7.684], [7.034, 8.044, 7.56], [0.086, 0.824, 7.62], [4.993, 6.322, 7.262], [9.786, 8.22, 6.055], [7.77, 4.099, 6.677], [8.101, 8.835, 9.843], [9.235, 4.966, 8.896], [4.93, 0.324, 9.474], [6.305, 4.276, 6.018], [5.329, 0.082, 6.299], [9.158, 3.219, 11.373], [7.97, 1.132, 6.572], [10.423, 5.112, 7.804], [2.02, 8.343, 11.334], [10.004, 5.32, 19.324], [4.748, 5.301, 19.253], [5.8, 7.051, 24.776], [9.957, 7.077, 21.173], [2.261, 5.331, 19.004], [7.228, 3.533, 20.921], [4.685, 0.108, 21.121], [4.842, 1.844, 19.08], [8.563, 1.799, 23.013], [1.843, 8.796, 24.402], [4.429, 0.048, 23.303], [4.743, 8.789, 19.28], [9.676, 3.549, 23.302], [6.119, 5.289, 20.689], [5.841, 5.294, 22.82], [7.53, 5.265, 19.064], [10.055, 8.72, 19.187], [7.548, 8.773, 19.166], [8.242, 7.045, 24.828], [2.99, 0.047, 24.826], [3.314, 5.298, 23.014], [8.318, 1.94, 15.758], [0.549, 7.049, 24.774], [2.221, 8.777, 19.134], [5.8, 3.547, 24.777], [0.592, 8.795, 22.817], [2.99, 3.547, 24.83], [1.842, 5.297, 24.402], [8.241, 0.046, 24.826], [7.095, 8.796, 24.403], [4.735, 7.04, 21.185], [1.843, 1.795, 24.402], [6.991, 5.234, 16.008], [0.591, 5.298, 22.816], [9.934, 0.111, 21.046], [0.874, 8.778, 20.705], [1.973, 3.576, 20.904], [3.313, 1.798, 23.013], [8.565, 8.796, 23.013], [8.562, 5.298, 23.012], [8.721, 7.036, 19.482], [0.586, 1.622, 16.017], [9.954, 3.466, 21.156], [1.965, 0.034, 20.922], [8.241, 3.549, 24.83], [5.841, 1.789, 22.82], [3.51, 7.09, 19.516], [0.59, 1.788, 22.818], [3.455, 3.526, 19.47], [7.21, 0.064, 20.892], [7.093, 1.795, 24.404], [6.125, 8.785, 20.705], [3.438, 0.023, 19.435], [0.907, 5.324, 20.704], [0.884, 1.798, 20.65], [8.731, 3.614, 19.537], [4.428, 3.548, 23.306], [6.11, 1.791, 20.661], [2.99, 7.047, 24.827], [5.841, 8.795, 22.82], [2.328, 1.78, 19.187], [9.679, 0.048, 23.301], [7.093, 5.297, 24.404], [3.313, 8.797, 23.013], [0.55, 3.549, 24.772], [4.428, 7.049, 23.303], [5.8, 0.048, 24.776], [0.549, 0.047, 24.774], [10.13, 1.992, 18.938], [8.67, 10.436, 19.432], [4.829, 0.982, 15.156], [9.679, 7.048, 23.301], [0.896, 8.764, 16.695], [2.956, 5.425, 16.771], [3.506, 7.04, 17.38], [1.307, 5.677, 16.223], [9.471, 5.477, 14.886], [5.923, 2.722, 16.683], [9.311, 0.012, 17.394], [3.494, 3.753, 17.333], [9.178, 3.761, 17.317], [5.987, 9.094, 16.157], [3.82, 5.449, 15.202], [8.715, 5.352, 16.423], [4.699, 3.499, 21.144], [3.398, 10.251, 17.291], [7.244, 7.012, 20.916], [2.016, 7.033, 20.946], [4.457, 9.902, 15.846], [9.027, 6.914, 17.26], [3.673, 8.768, 14.713], [9.628, 1.746, 16.917], [7.617, 1.813, 19.021], [0.938, 8.496, 13.735], [2.03, 6.228, 13.332], [5.812, 7.074, 14.344]]}, "structure_after_r2SCAN": {"cell_angstrom": [10.5, 10.5, 30.0], "elements": "O O O O Si O O Si O O O Si O O Si O O Si O O O O O O O O O O Si O Si O Si O O Si O Si O O O O Si O Si O O Si O O Si Si Si O O Si O O O O O Si Si O Si Si O Si Si Si O O O O O O O O O O O Hf Hf O Hf Hf O O O O O O O O O O O O O Hf O Hf O Hf O O O Hf O O O O Hf O O O O O Hf O Hf O Hf Hf Hf Hf Hf Hf Hf Hf O O O Hf Hf O O Hf O O O Hf O Hf Ba W O O O Ba O O O O O W O O O O W O O W O O Ba Ba", "tags": "101111010100111100110011010010011000100010010101010101110000000101001001112111112221212111222121222222121211122211112212112111112122122222221112111111111111111111111111", "positions_angstrom": [[1.174, 1.759, 9.949], [8.316, 8.392, 5.349], [4.907, 3.85, 11.611], [1.3, 0.31, 12.198], [1.35, 1.782, 11.576], [8.662, 4.617, 12.071], [6.318, 6.711, 5.17], [4.362, 2.359, 11.437], [1.421, 1.264, 5.424], [6.456, 0.426, 10.038], [6.534, 1.057, 5.849], [5.37, 5.598, 5.862], [4.01, 9.677, 10.086], [4.294, 5.225, 9.558], [8.47, 8.84, 11.436], [0.101, 2.752, 12.016], [9.181, 1.003, 5.49], [1.27, 0.757, 8.721], [7.527, 9.983, 12.161], [8.063, 2.024, 11.514], [0.269, 9.429, 5.625], [5.67, 9.144, 5.657], [8.027, 7.359, 12.046], [3.127, 7.489, 8.907], [2.613, 5.385, 7.465], [6.63, 5.587, 10.718], [7.86, 4.992, 8.026], [8.038, 2.604, 7.207], [5.036, 5.362, 11.012], [3.978, 0.631, 5.625], [2.709, 4.539, 6.081], [9.133, 6.153, 10.001], [2.68, 8.761, 9.828], [3.137, 3.019, 6.378], [5.168, 0.045, 7.922], [8.206, 8.943, 8.249], [1.476, 9.713, 9.246], [0.126, 0.5, 6.008], [1.202, 4.577, 5.489], [2.591, 0.856, 7.794], [2.81, 2.39, 11.977], [9.595, 8.329, 7.67], [6.825, 8.054, 5.932], [4.458, 6.456, 11.984], [2.78, 1.459, 6.293], [4.284, 1.793, 9.9], [8.992, 4.563, 5.687], [8.098, 5.922, 11.248], [10.44, 6.802, 5.696], [5.492, 1.399, 12.168], [10.389, 5.257, 6.169], [1.041, 9.203, 12.309], [3.793, 6.082, 8.306], [10.013, 9.045, 11.743], [9.377, 3.6, 9.788], [6.904, 0.878, 11.526], [3.939, 5.173, 5.193], [8.042, 10.459, 7.684], [7.034, 8.044, 7.56], [0.086, 0.824, 7.62], [4.993, 6.322, 7.262], [9.786, 8.22, 6.055], [7.77, 4.099, 6.677], [8.196, 8.862, 9.848], [9.235, 4.966, 8.896], [4.936, 0.356, 9.466], [6.305, 4.276, 6.018], [5.329, 0.082, 6.299], [9.165, 3.214, 11.367], [7.97, 1.132, 6.572], [10.423, 5.112, 7.804], [2.031, 8.335, 11.275], [10.829, 5.983, 18.797], [5.556, 5.945, 18.732], [6.664, 7.712, 24.267], [10.809, 7.728, 20.656], [3.054, 5.952, 18.515], [8.077, 4.202, 20.409], [5.555, 0.744, 20.62], [5.666, 2.5, 18.627], [9.427, 2.46, 22.505], [2.707, 9.457, 23.893], [5.293, 0.708, 22.794], [5.574, 9.436, 18.748], [10.54, 4.21, 22.794], [6.947, 5.959, 20.171], [6.705, 5.955, 22.311], [8.338, 5.939, 18.547], [10.882, 9.376, 18.685], [8.373, 9.44, 18.638], [9.106, 7.706, 24.319], [3.854, 0.708, 24.318], [4.178, 5.959, 22.506], [9.046, 2.548, 15.268], [1.413, 7.71, 24.265], [3.06, 9.436, 18.642], [6.664, 4.208, 24.269], [1.456, 9.456, 22.308], [3.855, 4.208, 24.321], [2.706, 5.958, 23.893], [9.106, 0.707, 24.317], [7.959, 9.457, 23.894], [5.58, 7.7, 20.651], [2.707, 2.456, 23.893], [7.705, 6.008, 15.544], [1.455, 5.959, 22.307], [10.782, 0.784, 20.517], [1.717, 9.428, 20.202], [2.811, 4.238, 20.438], [4.177, 2.459, 22.505], [9.429, 9.457, 22.504], [9.426, 5.959, 22.503], [9.546, 7.701, 18.969], [1.317, 2.489, 15.433], [10.8, 4.142, 20.646], [2.806, 0.684, 20.451], [9.105, 4.21, 24.321], [6.705, 2.45, 22.311], [4.344, 7.756, 18.982], [1.454, 2.449, 22.309], [4.284, 4.148, 19.031], [8.073, 0.717, 20.381], [7.957, 2.456, 23.895], [6.961, 9.447, 20.186], [4.264, 0.682, 18.981], [1.72, 5.979, 20.209], [1.703, 2.461, 20.156], [9.565, 4.29, 19.032], [5.292, 4.209, 22.797], [6.98, 2.447, 20.171], [3.855, 7.708, 24.319], [6.705, 9.456, 22.311], [3.145, 2.428, 18.73], [10.543, 0.709, 22.792], [7.958, 5.958, 23.895], [4.177, 9.458, 22.504], [1.414, 4.21, 24.263], [5.292, 7.71, 22.794], [6.665, 0.709, 24.267], [1.414, 0.708, 24.265], [10.955, 2.718, 18.413], [9.511, 11.086, 18.914], [5.723, 1.826, 14.817], [10.543, 7.709, 22.792], [1.668, 9.398, 16.219], [3.468, 5.926, 16.434], [4.134, 7.596, 16.81], [1.765, 6.052, 15.986], [10.126, 6.04, 14.321], [6.761, 3.52, 16.356], [10.207, 0.711, 16.887], [4.219, 4.313, 16.913], [9.828, 4.431, 16.801], [6.536, 9.689, 15.631], [4.165, 5.875, 14.776], [9.437, 6.046, 15.905], [5.565, 4.17, 20.651], [4.154, 11.03, 16.857], [8.091, 7.68, 20.405], [2.867, 7.675, 20.416], [5.155, 10.746, 15.377], [9.813, 7.594, 16.734], [4.171, 9.818, 14.221], [10.391, 2.46, 16.392], [8.445, 2.469, 18.509], [1.259, 8.568, 13.735], [2.096, 6.118, 13.177], [5.897, 7.647, 14.045]]}, "run_times": ["melt and quench of 2 cells with the learned potential PET-MAD, 64 runs (168 atoms): 2,217 to 6,016 s each on 4 vCPUs (AMD EPYC, Intel Xeon).", "r²SCAN relaxation, 128 runs (168 atoms): 144 to 1,282 s each on 16 vCPUs (AMD EPYC, Intel Xeon).", "HSE06 single point, 4 runs (168 atoms): 447 to 1,241 s each on 16 vCPUs (AMD EPYC, Intel Xeon)."]}